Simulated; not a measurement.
{"formula": "RbC2N7O6", "space_group": "P-1", "property": "Seebeck coefficient against doping and temperature", "of": {"carriers": "holes"}, "method": {"name": "Boltzmann equation at a constant relaxation time, on r²SCAN's bands with spin–orbit coupling", "program": "The DFT code and BoltzTraP2 26.3.1", "known_error": "In our only tests with gaps over 1 eV in r²SCAN, on three oxides and TiCoSb, whose gaps reach 2.2 eV, it fell short of all 14 measured coefficients, typically by a third. Our checks add no k-points between the lines that a note describes, so a value can occasionally be off by several times what they show, above all where many bands cross near an edge, as in a supercell."}, "notes": ["Each mass is that of one parabolic band with as many holes and the same conductivity or Seebeck coefficient.", "While one sign of carrier conducts, the coefficient depends on how the relaxation time changes with energy, and not on its length. The second set of values has scattering in proportion to the density of states, which in doped crystals missed measurements by more, nearly always falling short, and sometimes had the wrong sign.", "The highest power factor is sought among the dopings of 10¹⁷ to 10²¹ per cm³ that give the coefficient the carriers' own sign, and leave the Fermi level within 0.5 eV of the gap.", "Doping only moves the Fermi level in the static crystal's bands, which is crude at 10²¹ per cm³. Phonon drag and polarons are left out, and whether the crystal can be so doped or so heated isn't calculated.", "The remaining notes are on the crystal's structure and ground state.", "The gap in r²SCAN is typically 20 to 30% too narrow, by our tests."], "caution": "Some of these results are doubtful; see the notes after them.", "structure": {"cell": {"a": 5.901, "b": 7.608, "c": 9.955, "alpha": 84.98, "beta": 78.24, "gamma": 88.39}, "sites": [["Rb", "2i", 0.2426, 0.2029, 0.3354], ["C", "2i", 0.3396, 0.2809, 0.777], ["C", "2i", 0.4822, 0.7035, 0.3492], ["N", "2i", 0.1633, 0.1384, 0.7654], ["N", "2i", 0.2077, 0.4527, 0.8146], ["N", "2i", 0.2155, 0.6206, 0.5138], ["N", "2i", 0.2684, 0.7845, 0.5288], ["N", "2i", 0.3468, 0.5657, 0.4001], ["N", "2i", 0.4369, 0.2158, 0.9087], ["N", "2i", 0.437, 0.8411, 0.4254], ["O", "2i", 0.0009, 0.5471, 0.1684], ["O", "2i", 0.0633, 0.1671, 0.671], ["O", "2i", 0.1421, 0.0122, 0.8497], ["O", "2i", 0.3265, 0.2592, 0.0173], ["O", "2i", 0.3307, 0.5728, 0.8265], ["O", "2i", 0.3898, 0.8742, 0.1108]], "relaxed_in": "r²SCAN", "starting_structure": "a measured one from the Crystallography Open Database"}, "values": {"net_doping_per_cm3": [1e+18, 1e+19, 1e+20, 1e+21], "seebeck_coefficient_microvolt_per_K": {"300 K": [729, 530, 330, 118], "600 K": [754, 556, 357, 151], "900 K": [777, 578, 380, 177]}, "seebeck_coefficient_with_scattering_by_density_of_states_microvolt_per_K": {"300 K": [724, 526, 326, 113], "600 K": [755, 557, 358, 154], "900 K": [779, 580, 382, 180]}, "seebeck_coefficient_by_axis_microvolt_per_K": {"best conducting": {"300 K": [727, 529, 329, 116], "600 K": [748, 550, 350, 143], "900 K": [769, 571, 372, 168]}, "second": {"300 K": [737, 538, 339, 131], "600 K": [783, 585, 386, 186], "900 K": [804, 606, 407, 205]}, "third": {"300 K": [762, 564, 366, 170], "600 K": [966, 768, 571, 389], "900 K": [1015, 816, 618, 417]}}, "conductivity_over_relaxation_time_1e18_per_ohm_m_s": {"300 K": [0.0019, 0.019, 0.18, 1.6], "600 K": [0.0011, 0.011, 0.11, 0.91], "900 K": [0.00073, 0.0073, 0.072, 0.63]}, "conductivity_over_relaxation_time_by_axis_1e18_per_ohm_m_s": {"best conducting": {"300 K": [0.0048, 0.048, 0.47, 4.0], "600 K": [0.0027, 0.027, 0.26, 2.2], "900 K": [0.0017, 0.017, 0.17, 1.5]}, "second": {"300 K": [0.00084, 0.0084, 0.083, 0.71], "600 K": [0.00057, 0.0057, 0.056, 0.51], "900 K": [0.00044, 0.0044, 0.044, 0.4]}, "third": {"300 K": [2.4e-06, 2.4e-05, 0.00024, 0.0022], "600 K": [3.2e-06, 3.2e-05, 0.00032, 0.0034], "900 K": [6.6e-06, 6.6e-05, 0.00066, 0.0073]}}, "fermi_level_below_the_valence_band_top_eV": {"300 K": [-0.18, -0.12, -0.06, 0.01], "600 K": [-0.4, -0.28, -0.16, -0.03], "900 K": [-0.63, -0.45, -0.27, -0.08]}, "conductivity_mass_in_electron_masses": {"300 K": [15, 15, 15, 18], "600 K": [26, 26, 26, 31], "900 K": [39, 39, 39, 45]}, "seebeck_mass_in_electron_masses": {"300 K": [6.2, 6.2, 6.0, 4.4], "600 K": [3.8, 3.8, 3.7, 3.1], "900 K": [3.0, 3.0, 3.0, 2.6]}, "highest_power_factor_over_relaxation_time_1e10_W_per_m_K2_s": {"300 K": 3.0, "600 K": 2.3, "900 K": 2.0}, "doping_at_that_power_factor_per_cm3": {"300 K": 4e+20, "600 K": 6e+20, "900 K": 8e+20}, "seebeck_coefficient_at_that_power_factor_microvolt_per_K": {"300 K": 196, "600 K": 201, "900 K": 201}, "gap_of_these_bands_eV": 2.61}, "ground_state": {"method": "r²SCAN", "program": "dft", "energy_above_hull_meV_per_atom": 732, "magnetic_order": "none"}, "notes_on_the_results": {"notes": ["The holes are so heavy that they may hop rather than move in bands, which the calculation assumes.", "The bands have a gap of 2.61 eV, against a gap of 2.61 eV without spin–orbit coupling.", "Within 0.3 eV of their top, the valence bands have maxima at the zone-boundary point k = (0.5, 0.5, 0) (one valley), at the zone-boundary point k = (0, 0, 0.5) (one valley, 0.11 eV lower) and at the zone-boundary point k = (0, 0.5, 0.5) (one valley, 0.30 eV lower). Here k is in the reciprocal axes of the conventional cell. Valleys with a barrier of under 15 meV between them count as one. Where two bands cross, the interpolation can make the crossing look like a valley.", "The sums count the calculated bands' states within 1.2 eV of the band edges, with BoltzTraP2's limit on the Fermi function's argument (fd._FD_XMAX) set to 60. For the second set, our script finds the mean squared velocity at each energy in bins of 0.005 meV, on up to eight randomly shifted k-meshes.", "BoltzTraP2 interpolated the bands from 182 k-points that symmetry leaves distinct, and misses further points near the edges by about 1 meV. The crystal's lattice planes lie up to 9.7 Å apart, so each k-point near a band edge was put on a line of 12 across the zone, at right angles to those planes. As a check, the sums were repeated with lines of half as many, and with a Fourier series that is smoother from one line to the next, each time with other random shifts. That changes the given tables of Seebeck coefficients and conductivities by 3% or less, with a coefficient's size taken as at least 86 μV/K and at most 500.", "The values without an axis are for grains of all orientations side by side. In so low a symmetry the axes are the conductivity's principal ones, which are found anew at each doping and temperature. It can conduct under 5% as well along the third as it does at best, so the coefficient there is of little use."]}, "run_times": {"this_property": ["r²SCAN+SOC single point with band energies, 2 runs (32 atoms, 24 k-points): 70 s (bands at 46 k-points) and 87 s (bands at 40 k-points) on 16 vCPUs (Intel Xeon).", "r²SCAN+SOC single point with band energies (32 atoms, 24 k-points, bands at 142 k-points): 3.2 min on 16 vCPUs (Intel Xeon).", "BoltzTraP2, band interpolation and Boltzmann transport, 3 runs (32 atoms, 16 bands): from 10 s (92 irreducible k-points) to 11 s (182 irreducible k-points) on 4 vCPUs (AMD EPYC), summing to 32 s.", "BoltzTraP2, band interpolation and search for valleys (32 atoms, 16 bands, 46 irreducible k-points): 2 s on 4 vCPUs (AMD EPYC).", "Together these used 95 vCPU-minutes."]}}